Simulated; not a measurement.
{"formula": "KVP2O7", "space_group": "P2_1/c", "property": "band gap and magnetic moments under pressure", "method": {"name": "r²SCAN+U (U = 1 eV on V), from cells of slightly less and more volume with the shape and atoms relaxed, at 0 K", "program": "dft", "known_error": "In our tests of r²SCAN on nine mostly stiff crystals without moments, the gap's dE/d ln V was on average 1.0 eV from the measured one and its dE/dP 7 meV per GPa, though a soft crystal's error per GPa can be many times that, and those tests say nothing of a magnet's slopes."}, "notes": ["The remaining notes are on the crystal's structure and ground state.", "In our tests on oxides, the gap in r²SCAN with a U missed measured ones by 0.5 eV on average, and was about as often too wide as too narrow.", "r²SCAN+U can choose the wrong magnetic order, or give one to a crystal that really has none."], "caution": "Some of these results are doubtful; see the notes after them.", "structure": {"cell": {"a": 7.369, "b": 10.094, "c": 8.204, "beta": 106.66}, "sites": [["K", "4e", 0.1746, 0.1755, 0.0527], ["V", "4e", 0.2355, 0.5998, 0.2622], ["P", "4e", 0.1366, 0.5977, 0.8316], ["P", "4e", 0.445, 0.6384, 0.6928], ["O", "4e", 0.0058, 0.0029, 0.2204], ["O", "4e", 0.0846, 0.7367, 0.7583], ["O", "4e", 0.1426, 0.592, 0.0157], ["O", "4e", 0.3191, 0.607, 0.5157], ["O", "4e", 0.346, 0.5639, 0.8201], ["O", "4e", 0.3581, 0.0784, 0.7701], ["O", "4e", 0.4597, 0.7161, 0.2416]], "relaxed_in": "r²SCAN+U (U = 1 eV on V)", "starting_structure": "a measured one from the Crystallography Open Database"}, "values": {"gap_slope_with_pressure_meV_per_GPa": 0.2, "gap_slope_with_log_volume_eV": -0.01, "least_direct_gap_slope_with_log_volume_eV": -0.11, "log_moment_slope_with_log_volume": 0.03, "hydrostatic_bulk_modulus_GPa": 55.1}, "ground_state": {"method": "r²SCAN+U", "program": "dft", "energy_above_hull_meV_per_atom": 0, "band_gap_eV": 1.53, "magnetic_order": "ferromagnetic", "kind_of_order_is_decided_in_this_method": false}, "notes_on_the_results": {"notes": ["With 2% less and more volume (steps of 0.02 in ln V), and the shape and atoms relaxed, in the same magnetic order, the pressure changes by +1.15 and −1.05 GPa, which is a bulk modulus of 55.1 GPa. Each 1% of volume changes a by 0.50%, b by 0.27% and c by 0.26%, and the angles too.", "The r²SCAN+U gap changes by −1 meV when squeezed and by −1 meV when stretched, so dE/d ln V is −0.01 eV and dE/dP is 0.2 meV per GPa. The two sides differ, so that slope is rough.", "The least direct gap changes by +1 meV when squeezed and by −4 meV when stretched, so its dE/d ln V is −0.11 eV and its dE/dP is 2.0 meV per GPa. The two sides differ, so that slope is rough.", "The integral of the spin density's size, which is 0.19 μB per atom, changes by −0.06% when squeezed and by +0.07% when stretched, so d ln m/d ln V is 0.03. The net moment doesn't change.", "A slope of under 1 eV in the volume is within the method's error, so even its sign is unsure.", "The remaining notes are on the crystal's structure and ground state.", "The magnetic order is undecided, since the lowest states are too close to rank with confidence.", "The gap depends on the order: in r²SCAN+U and on the same k-points, another state, with opposed spins and no net moment, has a gap that is 0.06 eV wider."]}, "run_times": {"this_property": ["r²SCAN+U relaxation in a fixed cell, 7 runs (44 atoms, 72 k-points, spin-polarised): from 88 s (2 steps) to 3.7 min (7 steps) on 16 vCPUs (AMD EPYC), summing to 21 min.", "r²SCAN+U single point with band energies, 3 runs (44 atoms, 72 k-points, spin-polarised): from 66 s (bands at 29 k-points) to 84 s (bands at 73 k-points) on 16 vCPUs (AMD EPYC), summing to 3.7 min.", "Together these used 6.5 vCPU-hours."]}}